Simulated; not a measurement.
{"formula": "YBiNi2O6", "space_group": "R3", "property": "relaxed structure and formation energy", "method": {"name": "r²SCAN+U (U = 2.4 eV on Ni)", "program": "dft", "known_error": "On oxides and halides with a U in our tests, it missed measured formation enthalpies by 0.03 eV per atom and volumes by 1% on average. Its competing phases and elements may have used any of our builds. Put on one zero, their energies agreed within 0.13 meV per atom in nine of ten, but about one magnetic run in fifty ended in another state."}, "notes": ["A learned potential took the relaxation's first steps, and DFT finished it. No distortion of lower symmetry was looked for, except any that an order of spins or orbitals brings, so the crystal may be unstable against one.", "The values with spin–orbit coupling rest on a further run, with no atom moved and the spins started along c. All the others leave it out. In our tests on four compounds of Pb, formation energies lay 0.12 eV per atom below measured enthalpies on average without the coupling, and 0.03 below with it.", "The hull is built from a list of measured and predicted phases of these elements, in the same method. Most of those were relaxed by a learned potential and then loosely by DFT, which in a few left the potential's cell as it was.", "The energies of the metals with a U, and of O₂, F₂ and Cl₂, each have a shift that is fitted to measured formation enthalpies.", "A label such as Ni1 counts that element's sites, in the structure's order.", "Our list of phases has no other structure of this formula, so none was compared.", "In our tests on oxides of divalent Mn or Ni, the gap in r²SCAN with a U was mostly too narrow, by up to 1.8 eV.", "r²SCAN+U can choose the wrong magnetic order, or give one to a crystal that really has none."], "structure": {"cell": {"a": 5.374, "c": 14.348}, "sites": [["Y", "3a", 0, 0, 0], ["Bi", "3a", 0, 0, 0.4895], ["Ni", "3a", 0, 0, 0.2853], ["Ni", "3a", 0, 0, 0.7881], ["O", "9b", 0.0151, 0.3148, 0.8824], ["O", "9b", 0.0247, 0.6285, 0.0532]], "relaxed_in": "r²SCAN+U (U = 2.4 eV on Ni)", "before_relaxation": {"source": "a calculated one from the Alexandria database", "space_group": "R3", "cell": {"a": 5.44, "c": 14.539}, "sites": [["Y", "3a", 0, 0, 0], ["Bi", "3a", 0, 0, 0.4895], ["Ni", "3a", 0, 0, 0.2849], ["Ni", "3a", 0, 0, 0.7873], ["O", "9b", 0.0145, 0.3131, 0.8837], ["O", "9b", 0.0246, 0.6312, 0.0537]]}}, "values": {"formation_energy_eV_per_atom": -1.849, "energy_above_hull_meV_per_atom": 28, "band_gap_eV": 1.34, "gap_is_direct": false, "least_direct_gap_eV": 1.48, "density_g_per_cm3": 7.1, "volume_Å3_per_atom": 11.96, "magnetic_order": "ferrimagnetic", "kind_of_order_is_decided_in_this_method": true, "net_moment_μB_per_formula_unit": 0.0, "formation_energy_with_spin_orbit_eV_per_atom": -1.803, "band_gap_with_spin_orbit_eV": 1.36, "dimensions_of_bonding": 3, "is_polar": true, "nearest_neighbours_Å": {"Ni–O": 2.03, "Bi–O": 2.11, "Y–O": 2.2}, "neighbours": {"Y": "6 O (3 at 2.20 and 3 at 2.36 Å) [YO₆ octahedron, angles 75 to 109°]", "Bi": "6 O (3 at 2.11 and 3 at 2.15 Å) [BiO₆ octahedron, angles 78 to 105°]", "Ni1": "6 O (3 at 2.07 and 3 at 2.14 Å) [NiO₆ octahedron, angles 79 to 99°]", "Ni2": "6 O (3 at 2.03 and 3 at 2.14 Å) [NiO₆ octahedron, angles 84 to 99°]", "O1": "2 Ni at 2.07 and 2.14 Å, 1 Bi at 2.11 Å and 1 Y at 2.36 Å", "O2": "2 Ni at 2.03 and 2.14 Å, 1 Bi at 2.15 Å and 1 Y at 2.20 Å"}, "shortest_distances_of_other_pairs_Å": {"Bi–Ni": 2.93, "Y–Ni": 3.04, "Y–Bi": 3.83, "Ni–Ni": 3.89}, "lowest_mixture_of_other_formulas": [{"formula": "YBiO4", "space_group": "P2/c", "share_of_atoms": 0.6, "formation_energy_eV_per_atom": -2.306, "structure_is_by_analogy": true}, {"formula": "NiO", "space_group": "Fm-3m", "share_of_atoms": 0.4, "formation_energy_eV_per_atom": -1.234, "structure_is_from": "the Materials Project"}], "energy_above_that_mixture_meV_per_atom": 28}, "notes_on_the_results": {"notes": ["Through its 6 O, Y shares a face with 1 Ni, edges with 3 Ni, and corners with 6 Bi and 3 Ni. Through its 6 O, Bi shares a face with 1 Ni, edges with 3 Ni, and corners with 6 Y and 3 Ni. Through its 6 O, Ni1 shares a face with 1 Bi, edges with 3 Y, and corners with 3 Bi and 6 Ni (Ni–O–Ni 136 to 142°). Through its 6 O, Ni2 shares a face with 1 Y, edges with 3 Bi, and corners with 3 Y and 6 Ni (Ni–O–Ni 136 to 142°).", "The formation energy is relative to hcp Y (ferromagnetic in r²SCAN, unlike the real metal; the moments lower that metal by about 40 meV per Y atom), rhombohedral Bi, Ni's fitted energy and O₂'s fitted energy.", "The relaxed crystal is itself among the listed phases, one from Alexandria.", "Its opposed Ni moments are equal, as in an antiferromagnet, and it counts as ferrimagnetic only because no symmetry relates their sites.", "Occupations of the d shells' natural orbitals, out of 1 for each spin, with U = 2.4 eV on Ni: Ni1, majority 1.00 × 2, 0.99 × 3 and minority 0.99 × 3, 0.16 × 2; Ni2, majority 1.00 × 2, 0.99 × 3 and minority 0.99 × 3, 0.16 × 2.", "The band gap is indirect, from the zone-boundary point k = (0.5, 0, 0.5) to Γ. Both edges of the gap belong to the spin of the negative moments. The least direct gap within one spin lies at Γ. Here k is in the reciprocal axes of the conventional cell."]}, "run_times": {"relaxation_and_ground_state": ["The learned potential PET-OMat, first guess at the structure, which DFT may not use (10 atoms): 11 s on 4 vCPUs (AMD EPYC).", "r²SCAN+U single point, 7 runs (10 atoms): from 9 s (196 k-points, light settings) to 78 s (7×7×7 k-mesh, spin-polarised) on 4 vCPUs (AMD EPYC), summing to 2.9 min.", "r²SCAN+U single point, 7 runs (spin-polarised): from 11 s (20 atoms, 98 k-points, light settings) to 26 s (20 atoms, 100 k-points, light settings) on 16 vCPUs, summing to 2.4 min.", "r²SCAN+U relaxation, 2 runs (10 atoms, spin-polarised, 6 steps): 12 s (98 k-points) and 17 s (196 k-points) on 16 vCPUs (AMD EPYC).", "r²SCAN+U single point with band energies, 2 runs (10 atoms, 7×7×7 k-mesh, spin-polarised): 13 s (bands at 25 k-points) and 17 s (bands at 92 k-points) on 16 vCPUs (AMD EPYC).", "r²SCAN+U single point with band energies (10 atoms, 4×4×4 k-mesh, bands at 11 k-points, spin-polarised): 20 s on 4 vCPUs (AMD EPYC).", "r²SCAN+U+SOC single point with band energies (10 atoms, 4×4×4 k-mesh, bands at 11 k-points): 2.8 min on 4 vCPUs (AMD EPYC).", "Together these used 78 vCPU-minutes."]}}